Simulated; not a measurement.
{"formula": "CaYAg6", "space_group": "C2/m", "property": "relaxed structure and formation energy", "method": {"name": "r²SCAN", "program": "dft", "known_error": "On alloys and other crystals with few anions or none in our tests, it missed measured formation enthalpies by 0.05 eV per atom and volumes by 1.5% on average. Its competing phases and elements may have used any of our builds. Put on one zero, their energies agreed within 0.13 meV per atom in nine of ten, but about one magnetic run in fifty ended in another state."}, "notes": ["A learned potential took the relaxation's first steps, and DFT finished it. No distortion of lower symmetry was looked for, except any that an order of spins or orbitals brings, so the crystal may be unstable against one.", "The hull is built from a list of measured and predicted phases of these elements, in the same method. Most of those were relaxed by a learned potential and then loosely by DFT, which in a few left the potential's cell as it was.", "In our tests the cohesive energies of 22 transition metals missed by 0.4 eV per atom on average, and a compound carries its elements' errors in proportion.", "The states at the Fermi level are averaged over about 0.1 eV.", "A label such as Ag1 counts that element's sites, in the structure's order.", "The formation energy is relative to fcc Ca, hcp Y (ferromagnetic in r²SCAN, unlike the real metal; the moments lower that metal by about 40 meV per Y atom) and fcc Ag.", "Our list of phases has no other structure of this formula, so none was compared."], "structure": {"cell": {"a": 9.396, "b": 4.407, "c": 8.863, "beta": 118.2}, "sites": [["Ca", "2a", 0, 0, 0], ["Y", "2c", 0, 0, 0.5], ["Ag", "4i", 0.2479, 0, 0.8738], ["Ag", "4i", 0.2507, 0, 0.3758], ["Ag", "4i", 0.4994, 0, 0.2522]], "relaxed_in": "r²SCAN", "before_relaxation": {"source": "a calculated one from the Alexandria database", "space_group": "C2/m", "cell": {"a": 9.596, "b": 4.381, "c": 8.94, "beta": 117.79}, "sites": [["Ca", "2a", 0, 0, 0], ["Y", "2c", 0, 0, 0.5], ["Ag", "4i", 0.2461, 0, 0.8726], ["Ag", "4i", 0.2493, 0, 0.3756], ["Ag", "4i", 0.4995, 0, 0.2529]]}}, "values": {"formation_energy_eV_per_atom": -0.186, "energy_above_hull_meV_per_atom": 62, "cohesive_energy_eV_per_atom": 3.11, "band_gap_eV": 0.0, "states_at_fermi_level_per_eV_per_atom": 0.44, "unenhanced_sommerfeld_coefficient_mJ_per_K2_per_mol_of_atoms": 1.03, "density_g_per_cm3": 7.97, "volume_Å3_per_atom": 20.21, "magnetic_order": "none", "dimensions_of_bonding": 3, "is_polar": false, "nearest_neighbours_Å": {"Ag–Ag": 3.01, "Ca–Ag": 3.02, "Y–Ag": 3.02}, "neighbours": {"Ca": "12 Ag at 3.02 to 3.14 Å [cuboctahedron]", "Y": "12 Ag (6 at 3.02, 2 at 3.03 and 4 at 3.11 Å) [cuboctahedron]", "Ag1": "8 Ag (2 at 3.01, 2 at 3.06 and 4 at 3.13 Å), 1 Y at 3.02 Å and 3 Ca (1 at 3.02 and 2 at 3.03 Å) [cuboctahedron]", "Ag2": "8 Ag at 3.01 to 3.13 Å, 3 Y (2 at 3.02 and 1 at 3.03 Å) and 1 Ca at 3.04 Å [cuboctahedron]", "Ag3": "8 Ag (4 at 3.01, 2 at 3.03 and 2 at 3.06 Å), 2 Y at 3.11 Å and 2 Ca at 3.14 Å [cuboctahedron]"}, "lowest_mixture_of_other_formulas": [{"formula": "Y14Ag51", "space_group": "P-6", "share_of_atoms": 0.58, "formation_energy_eV_per_atom": -0.239, "structure_is_from": "the Materials Project"}, {"formula": "CaAg2", "space_group": "Imma", "share_of_atoms": 0.286, "formation_energy_eV_per_atom": -0.28, "structure_is_from": "the Materials Project"}, {"formula": "Ca2Ag7", "space_group": "Cmcm", "share_of_atoms": 0.134, "formation_energy_eV_per_atom": -0.218, "structure_is_from": "the Materials Project"}], "energy_above_that_mixture_meV_per_atom": 62}, "notes_on_the_results": {"notes": ["No lower state came from starting with parallel spins."]}, "run_times": {"relaxation_and_ground_state": ["The learned potential PET-MAD, first guess at the structure, which DFT may not use (8 atoms): 13 s on 4 vCPUs (AMD EPYC).", "r²SCAN single point, 2 runs (8 atoms): 12 s (240 k-points, light settings) and 15 s (72 k-points, spin-polarised) on 4 vCPUs.", "r²SCAN single point, 3 runs (8 atoms): from 8 s (240 k-points, spin-polarised, light settings) to 14 s (648 k-points) on 16 vCPUs (AMD EPYC), summing to 32 s.", "r²SCAN relaxation (8 atoms, 240 k-points, 6 steps): 13 s on 16 vCPUs (AMD EPYC).", "r²SCAN single point with band energies (8 atoms, 324 k-points, bands at 378 k-points): 13 s on 16 vCPUs (AMD EPYC).", "Together these used 18 vCPU-minutes."]}}